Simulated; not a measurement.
{"series": "Capture at the levels of C_Si–P_Ge in SiGe, ordered as zinc blende (the real alloy is random)", "what_changes": "the charge", "about": "These values are gathered from the members' own records, and the series may have further members that aren't given here. A pair of members is compared in the methods that have both. The methods disagree on it if two put it in opposite orders, each by more than any stated margin, and it's otherwise too close to tell if one is within that margin. Signs are counted likewise. A percentage is null where the mean size is within the margin. Agreement between methods doesn't show that they're right.", "quantities": [{"quantity": "the level above the valence band, in eV", "methods_and_checks": ["DFT, in supercells of 120 to 224 sites, with the screened hybrid HSE06, r²SCAN with 1/ε∞ of exact exchange (DD-r²SCAN), the middle-range hybrid HISS and plain r²SCAN. Each has its own band edges and its own curves, along the line between the two charges' minima. A small v is a vacancy. HSE06's levels passed their lab check, missing 55 measured ones, mostly in Si, Ge and GaN, by 0.13 eV on average (10% of the gap), while HISS's and r²SCAN's failed it. HSE06's differences within a host missed by 0.14 eV, nearly their own mean size, its only three in oxides were about 0.4 eV too shallow, and no gate oxide or silicon nitride was checked."], "members": [{"member": "(+1/0)", "note": "Its own record has further notes. The search for starts, in HSE06 or r²SCAN, met a state well under its own lowest C_Si–P_Ge(+1), at this charge or another, in which the host had rearranged further or another defect had formed. That state wasn't taken as a start. The search for starts, in HSE06 or r²SCAN, met a state well under its own lowest C_Si–P_Ge(0), at this charge or another, in which the host had rearranged further or another defect had formed. That state wasn't taken as a start.", "HSE06": 0.61, "DD-r²SCAN": 0.44, "HISS": 0.61, "r²SCAN": 0.31}, {"member": "(0/-1)", "note": "Its own record has further notes. The search for starts, in HSE06 or r²SCAN, met a state well under its own lowest C_Si–P_Ge(0), at this charge or another, in which the host had rearranged further or another defect had formed. That state wasn't taken as a start. The search for starts, in HSE06 or r²SCAN, met a state well under its own lowest C_Si–P_Ge(-1), at this charge or another, in which the host had rearranged further or another defect had formed. That state wasn't taken as a start.", "HSE06": 0.94, "DD-r²SCAN": 0.96, "HISS": 1.25, "r²SCAN": 0.73}], "agreement": {"margin": 0.03, "all methods": {"on_each_member's_sign": {"agree": 2, "disagree": 0}, "on_each_pair's_order": {"disagree": 0}}, "DD-r²SCAN against HSE06": {"on_each_member's_sign": {"agree": 2, "disagree": 0}, "on_each_pair's_order": {"disagree": 0}, "mean_difference": -0.075, "mean_absolute_difference_as_percent_of_the_mean_size": 12.3, "mean_absolute_difference_in_changes_between_members_as_percent_of_their_mean_size": 57.6}, "HISS against HSE06": {"on_each_member's_sign": {"agree": 2, "disagree": 0}, "on_each_pair's_order": {"disagree": 0}, "mean_difference": 0.155, "mean_absolute_difference_as_percent_of_the_mean_size": 20.0, "mean_absolute_difference_in_changes_between_members_as_percent_of_their_mean_size": 93.9}, "r²SCAN against HSE06": {"on_each_member's_sign": {"agree": 2, "disagree": 0}, "on_each_pair's_order": {"disagree": 0}, "mean_difference": -0.255, "mean_absolute_difference_as_percent_of_the_mean_size": 32.9, "mean_absolute_difference_in_changes_between_members_as_percent_of_their_mean_size": 27.3}}}, {"quantity": "the mean of the two charges' relaxation energies, in eV", "methods_and_checks": ["DFT, in supercells of 120 to 224 sites, with the screened hybrid HSE06, r²SCAN with 1/ε∞ of exact exchange (DD-r²SCAN), the middle-range hybrid HISS and plain r²SCAN. Each has its own band edges and its own curves, along the line between the two charges' minima. A small v is a vacancy. These missed their lab check: 20 in HSE06, mostly in GaN, were too large by 0.17 eV on average (53% of their mean), as an offset and not a factor, though changes within a host were good to 28%."], "members": [{"member": "(+1/0)", "note": "Its own record has further notes. HSE06's, DD-r²SCAN's, HISS's and r²SCAN's rest on an extended curve.", "HSE06": 0.75, "DD-r²SCAN": 0.72, "HISS": 0.95, "r²SCAN": 0.6}, {"member": "(0/-1)", "note": "Its own record has further notes.", "DD-r²SCAN": 0.13, "HISS": 0.16}]}, {"quantity": "the classical barrier to capturing an electron, in eV, where the level is in the gap and the curves give one under 2.5", "methods_and_checks": ["DFT, in supercells of 120 to 224 sites, with the screened hybrid HSE06, r²SCAN with 1/ε∞ of exact exchange (DD-r²SCAN), the middle-range hybrid HISS and plain r²SCAN. Each has its own band edges and its own curves, along the line between the two charges' minima. A small v is a vacancy. These missed their lab check: half of 16 in HSE06 were 0.12 to 2.3 eV where the measured activation energy is under 0.09, so a high one doesn't show that the real capture is slow."], "members": [{"member": "(+1/0)", "note": "Its own record has further notes. HSE06's, DD-r²SCAN's, HISS's and r²SCAN's rest on an extended curve.", "HSE06": 0.03, "DD-r²SCAN": 0.0, "HISS": 0.04, "r²SCAN": 0.02}, {"member": "(0/-1)", "note": "Its own record has further notes.", "HSE06": 0.0, "DD-r²SCAN": 0.0, "HISS": 0.0, "r²SCAN": 0.01}], "agreement": {"margin": 0.03, "all methods": {"on_each_member's_sign": {"agree": 0, "disagree": 0, "too_close_to_tell": 2}, "on_each_pair's_order": {"agree": 0, "disagree": 0}}, "DD-r²SCAN against HSE06": {"on_each_member's_sign": {"agree": 0, "disagree": 0, "too_close_to_tell": 2}, "on_each_pair's_order": {"agree": 0, "disagree": 0}, "mean_difference": -0.015, "mean_absolute_difference_as_percent_of_the_mean_size": null, "mean_absolute_difference_in_changes_between_members_as_percent_of_their_mean_size": null}, "HISS against HSE06": {"on_each_member's_sign": {"agree": 0, "disagree": 0, "too_close_to_tell": 2}, "on_each_pair's_order": {"agree": 0, "disagree": 0}, "mean_difference": 0.005, "mean_absolute_difference_as_percent_of_the_mean_size": null, "mean_absolute_difference_in_changes_between_members_as_percent_of_their_mean_size": null}, "r²SCAN against HSE06": {"on_each_member's_sign": {"agree": 0, "disagree": 0, "too_close_to_tell": 2}, "on_each_pair's_order": {"agree": 0, "disagree": 0}, "mean_difference": 0.0, "mean_absolute_difference_as_percent_of_the_mean_size": null, "mean_absolute_difference_in_changes_between_members_as_percent_of_their_mean_size": null}}}, {"quantity": "the classical barrier to capturing a hole, in eV, where the level is in the gap and the curves give one under 2.5", "methods_and_checks": ["DFT, in supercells of 120 to 224 sites, with the screened hybrid HSE06, r²SCAN with 1/ε∞ of exact exchange (DD-r²SCAN), the middle-range hybrid HISS and plain r²SCAN. Each has its own band edges and its own curves, along the line between the two charges' minima. A small v is a vacancy. These missed their lab check: half of 16 in HSE06 were 0.12 to 2.3 eV where the measured activation energy is under 0.09, so a high one doesn't show that the real capture is slow."], "members": [{"member": "(+1/0)", "note": "Its own record has further notes.", "HSE06": 0.07}, {"member": "(0/-1)", "note": "Its own record has further notes. HSE06's, DD-r²SCAN's and r²SCAN's rest on an extended curve."}]}]}